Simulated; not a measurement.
{"series": "recombinative desorption, as the site changes (reaction: H* + H* → H₂(g); crystal: Si; face: (001)-2×1; cover of the other sites: H; a guest atom: with one Sb atom in the nearest like top site that isn't bonded to the site)", "what_changes": "the site", "about": "These values are gathered from the members' own records, and the series may have further members that aren't given here. A pair of members is compared in the methods that have both. The methods disagree on it if two put it in opposite orders, each by more than any stated margin, and it's otherwise too close to tell if one is within that margin. Signs are counted likewise. A percentage is null where the mean size is within the margin. Agreement between methods doesn't show that they're right.", "quantities": [{"quantity": "the barrier from the lowest earlier minimum on the surface to the saddle, in eV", "methods_and_checks": ["Plane-wave PAW DFT on slabs in the DFT code, with no zero-point terms. A learned potential proposed the structures, r²SCAN+rVV10 converged them, and any other method is a single point on those. This sort of step missed our check against measurements. Against 6 measured barriers to the desorption of H₂ from Si, Ge and diamond, and of HCl and HBr from Ge, with zero-point terms added and the lowest of our mechanisms for each, r²SCAN+rVV10 was off by 0.33 eV on average (15% of their mean size), and too high in 4. On the same structures the error was 0.34 eV (15%) in HSE06-D3(BJ), 0.43 eV (19%) in rev-vdW-DF2, 0.49 eV (21%) in RPBE. Of 8 differences over 0.3 eV between those cases, r²SCAN+rVV10 had the right sign in 8, and was off by 0.63 eV (39%) on average. Most of the references rest on desorption peaks with an assumed prefactor, and are uncertain by about 15%. The largest misses, on diamond, are each for one mechanism. RPBE has no dispersion term, so can put a state that dispersion binds, as it does a large adsorbed molecule, far too high. The methods' agreement is therefore also counted without it."], "members": [{"member": "at neighbouring atoms of two dimers in one row (Si–H and Si–H)", "r²SCAN+rVV10": 2.34, "HSE06-D3(BJ)": 2.31, "rev-vdW-DF2": 2.09, "RPBE": 2.13, "ωB97M-V": 2.84}, {"member": "at the two atoms of one dimer (Si–H and Si–H)", "r²SCAN+rVV10": 2.68, "HSE06-D3(BJ)": 2.64, "rev-vdW-DF2": 2.51, "RPBE": 2.53}], "agreement": {"margin": 0.03, "all methods but RPBE": {"on_each_member's_sign": {"agree": 2, "disagree": 0}, "on_each_pair's_order": {"agree": 1, "disagree": 0}}, "all methods": {"on_each_member's_sign": {"agree": 2, "disagree": 0}, "on_each_pair's_order": {"agree": 1, "disagree": 0}}, "HSE06-D3(BJ) against r²SCAN+rVV10": {"on_each_member's_sign": {"agree": 2, "disagree": 0}, "on_each_pair's_order": {"agree": 1, "disagree": 0}, "mean_difference": -0.035, "mean_absolute_difference_as_percent_of_the_mean_size": 1.4, "mean_absolute_difference_in_changes_between_members_as_percent_of_their_mean_size": 2.9}, "rev-vdW-DF2 against r²SCAN+rVV10": {"on_each_member's_sign": {"agree": 2, "disagree": 0}, "on_each_pair's_order": {"agree": 1, "disagree": 0}, "mean_difference": -0.21, "mean_absolute_difference_as_percent_of_the_mean_size": 8.4, "mean_absolute_difference_in_changes_between_members_as_percent_of_their_mean_size": 23.5}, "RPBE against r²SCAN+rVV10": {"on_each_member's_sign": {"agree": 2, "disagree": 0}, "on_each_pair's_order": {"agree": 1, "disagree": 0}, "mean_difference": -0.18, "mean_absolute_difference_as_percent_of_the_mean_size": 7.2, "mean_absolute_difference_in_changes_between_members_as_percent_of_their_mean_size": 17.6}}}, {"quantity": "the largest rise on the whole way from the reactants to the products, any desorption included, in eV", "methods_and_checks": ["Plane-wave PAW DFT on slabs in the DFT code, with no zero-point terms. A learned potential proposed the structures, r²SCAN+rVV10 converged them, and any other method is a single point on those. This sort of step missed our check against measurements. Against 6 measured barriers to the desorption of H₂ from Si, Ge and diamond, and of HCl and HBr from Ge, with zero-point terms added and the lowest of our mechanisms for each, r²SCAN+rVV10 was off by 0.33 eV on average (15% of their mean size), and too high in 4. On the same structures the error was 0.34 eV (15%) in HSE06-D3(BJ), 0.43 eV (19%) in rev-vdW-DF2, 0.49 eV (21%) in RPBE. Of 8 differences over 0.3 eV between those cases, r²SCAN+rVV10 had the right sign in 8, and was off by 0.63 eV (39%) on average. Most of the references rest on desorption peaks with an assumed prefactor, and are uncertain by about 15%. The largest misses, on diamond, are each for one mechanism. RPBE has no dispersion term, so can put a state that dispersion binds, as it does a large adsorbed molecule, far too high. The methods' agreement is therefore also counted without it."], "members": [{"member": "at neighbouring atoms of two dimers in one row (Si–H and Si–H)", "r²SCAN+rVV10": 2.34, "HSE06-D3(BJ)": 2.33, "rev-vdW-DF2": 2.24, "RPBE": 2.13, "ωB97M-V": 2.84}, {"member": "at the two atoms of one dimer (Si–H and Si–H)", "r²SCAN+rVV10": 2.68, "HSE06-D3(BJ)": 2.64, "rev-vdW-DF2": 2.51, "RPBE": 2.53}], "agreement": {"margin": 0.03, "all methods but RPBE": {"on_each_member's_sign": {"agree": 2, "disagree": 0}, "on_each_pair's_order": {"agree": 1, "disagree": 0}}, "all methods": {"on_each_member's_sign": {"agree": 2, "disagree": 0}, "on_each_pair's_order": {"agree": 1, "disagree": 0}}, "HSE06-D3(BJ) against r²SCAN+rVV10": {"on_each_member's_sign": {"agree": 2, "disagree": 0}, "on_each_pair's_order": {"agree": 1, "disagree": 0}, "mean_difference": -0.025, "mean_absolute_difference_as_percent_of_the_mean_size": 1.0, "mean_absolute_difference_in_changes_between_members_as_percent_of_their_mean_size": 8.8}, "rev-vdW-DF2 against r²SCAN+rVV10": {"on_each_member's_sign": {"agree": 2, "disagree": 0}, "on_each_pair's_order": {"agree": 1, "disagree": 0}, "mean_difference": -0.135, "mean_absolute_difference_as_percent_of_the_mean_size": 5.4, "mean_absolute_difference_in_changes_between_members_as_percent_of_their_mean_size": 20.6}, "RPBE against r²SCAN+rVV10": {"on_each_member's_sign": {"agree": 2, "disagree": 0}, "on_each_pair's_order": {"agree": 1, "disagree": 0}, "mean_difference": -0.18, "mean_absolute_difference_as_percent_of_the_mean_size": 7.2, "mean_absolute_difference_in_changes_between_members_as_percent_of_their_mean_size": 17.6}}}, {"quantity": "the reaction energy, in eV", "methods_and_checks": ["Plane-wave PAW DFT on slabs in the DFT code, with no zero-point terms. A learned potential proposed the structures, r²SCAN+rVV10 converged them, and any other method is a single point on those. This sort of step missed our check against measurements. Against 6 measured barriers to the desorption of H₂ from Si, Ge and diamond, and of HCl and HBr from Ge, with zero-point terms added and the lowest of our mechanisms for each, r²SCAN+rVV10 was off by 0.33 eV on average (15% of their mean size), and too high in 4. On the same structures the error was 0.34 eV (15%) in HSE06-D3(BJ), 0.43 eV (19%) in rev-vdW-DF2, 0.49 eV (21%) in RPBE. Of 8 differences over 0.3 eV between those cases, r²SCAN+rVV10 had the right sign in 8, and was off by 0.63 eV (39%) on average. Most of the references rest on desorption peaks with an assumed prefactor, and are uncertain by about 15%. The largest misses, on diamond, are each for one mechanism. RPBE has no dispersion term, so can put a state that dispersion binds, as it does a large adsorbed molecule, far too high. The methods' agreement is therefore also counted without it."], "members": [{"member": "at neighbouring atoms of two dimers in one row (Si–H and Si–H)", "r²SCAN+rVV10": 2.31, "HSE06-D3(BJ)": 2.33, "rev-vdW-DF2": 2.24, "RPBE": 2.09, "ωB97M-V": 2.72}, {"member": "at the two atoms of one dimer (Si–H and Si–H)", "r²SCAN+rVV10": 2.22, "HSE06-D3(BJ)": 2.2, "rev-vdW-DF2": 1.96, "RPBE": 1.83}], "agreement": {"margin": 0.03, "all methods but RPBE": {"on_each_member's_sign": {"agree": 2, "disagree": 0}, "on_each_pair's_order": {"agree": 1, "disagree": 0}}, "all methods": {"on_each_member's_sign": {"agree": 2, "disagree": 0}, "on_each_pair's_order": {"agree": 1, "disagree": 0}}, "HSE06-D3(BJ) against r²SCAN+rVV10": {"on_each_member's_sign": {"agree": 2, "disagree": 0}, "on_each_pair's_order": {"agree": 1, "disagree": 0}, "mean_difference": 0.0, "mean_absolute_difference_as_percent_of_the_mean_size": 0.9, "mean_absolute_difference_in_changes_between_members_as_percent_of_their_mean_size": 44.4}, "rev-vdW-DF2 against r²SCAN+rVV10": {"on_each_member's_sign": {"agree": 2, "disagree": 0}, "on_each_pair's_order": {"agree": 1, "disagree": 0}, "mean_difference": -0.165, "mean_absolute_difference_as_percent_of_the_mean_size": 7.3, "mean_absolute_difference_in_changes_between_members_as_percent_of_their_mean_size": 211.1}, "RPBE against r²SCAN+rVV10": {"on_each_member's_sign": {"agree": 2, "disagree": 0}, "on_each_pair's_order": {"agree": 1, "disagree": 0}, "mean_difference": -0.305, "mean_absolute_difference_as_percent_of_the_mean_size": 13.5, "mean_absolute_difference_in_changes_between_members_as_percent_of_their_mean_size": 188.9}}}]}